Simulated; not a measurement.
{"formula": "CaAlAsO", "space_group": "P6_3mc", "property": "electronic permittivity and Born charges", "method": {"name": "HSE06 perturbation theory, with the ions held, on the structure from r²SCAN", "program": "dft", "known_error": "In our tests of HSE06 on 19 crystals without moments, the electronic permittivity was typically 2% from the measured one, and at worst 35% too low."}, "notes": ["The indices and the reflectance, at normal incidence, hold well below the gap and above the vibrations, and the polarisability is by Clausius and Mossotti's relation. A single permittivity is a mean over directions, and the single index and the reflectance follow from the mean electronic permittivity. The principal indices are listed lowest first, and the birefringence is their spread.", "Tensors have x along a and y in the plane of a and b, and a Born tensor is that of the atom at its site's listed position, with a row for each direction of the field.", "The structure's stability wasn't tested in HSE06.", "The remaining notes are on the crystal's structure and ground state.", "The gap in r²SCAN is typically 20 to 30% too narrow, by our tests."], "values": {"electronic_permittivity": 5.68, "refractive_index": 2.38, "principal_refractive_indices": [2.118, 2.506, 2.506], "birefringence": 0.389, "reflectance_below_the_gap": 0.167, "electronic_polarisability_Å3_per_formula_unit": 10.8, "electronic_permittivity_tensor": [[6.28, 0, 0], [0, 6.28, 0], [0, 0, 4.48]], "born_charges_e": [{"site": "Ca", "mean": 2.5, "tensor": [[2.29, 0, 0], [0, 2.29, 0], [0, 0, 2.91]]}, {"site": "Al", "mean": 2.34, "tensor": [[2.67, 0, 0], [0, 2.67, 0], [0, 0, 1.69]]}, {"site": "As", "mean": -2.33, "tensor": [[-2.75, 0, 0], [0, -2.75, 0], [0, 0, -1.48]]}, {"site": "O", "mean": -2.51, "tensor": [[-2.21, 0, 0], [0, -2.21, 0], [0, 0, -3.12]]}]}, "structure": {"cell": {"a": 3.898, "c": 11.277}, "sites": [["Ca", "2b", "1/3", "2/3", 0], ["Al", "2a", 0, 0, 0.2195], ["As", "2b", "1/3", "2/3", 0.3025], ["O", "2a", 0, 0, 0.0642]], "relaxed_in": "r²SCAN", "starting_structure": "a calculated one from the Alexandria database"}, "ground_state": {"method": "r²SCAN", "program": "dft", "energy_above_hull_meV_per_atom": 44, "magnetic_order": "none"}, "run_times": {"this_property": ["HSE06 single point (8 atoms, 50 k-points): 11 s on 16 vCPUs (AMD EPYC).", "HSE06 DFPT permittivity and Born charges with their ground state (8 atoms, 50 k-points, 400-point k-mesh for the field's response in a reduced basis, 576-point k-mesh for the sum of the electric susceptibility, 18-point k-mesh for the exact exchange in that response): 6.2 min on 32 vCPUs (AMD EPYC).", "Together these used 3.4 vCPU-hours."]}}